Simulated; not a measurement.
{"formula": "La2InSn", "space_group": "Imma", "property": "Mössbauer parameters", "of": {"nucleus": "119Sn"}, "method": {"name": "r²SCAN", "program": "dft", "known_error": "In our tests its isomer shifts missed 27 measured ones by 0.12 mm/s on average, and its splittings were typically a quarter off, and too large for tin(II)."}, "notes": ["The parameters are for atoms at rest. Velocities are for the γ ray of 23.87 keV. The splitting has the sign of eQVzz, for the excited level's tabulated quadrupole moment Q of −132 mb (Stone, IAEA, INDC(NDS)-0833, 2021).", "The hyperfine field rests on the calculated magnetic order, leaves out its orbital and dipolar parts, and isn't given as a value. At Sb in Pd₂MnSb it was 15% too large (Phys. Rev. C 13, OSTI 7362589).", "The isomer shift is against CaSnO₃ or SnO₂, from the density at the nucleus by a straight line that is fitted to the measured shifts of 27 sites. How well it ranks similar crystals hasn't been tested.", "Spin–orbit coupling is left out, which can move the gradients at and beside In and Sn. In our tests it moved some heavy elements' by next to nothing, and Bi's in Bi₂Se₃ by over half.", "The gradients are those of the magnetic state, whose order, uneven filling of the orbitals or slight distortion can give a site a gradient or an asymmetry that the structure's symmetry forbids."], "caution": "The crystal's structure or ground state is in some doubt; see the notes after the results.", "structure": {"cell": {"a": 7.11, "b": 9.16, "c": 7.417}, "sites": [["La", "8g", 0.25, 0.0296, 0.25], ["In", "4e", 0, 0.25, 0.5438], ["Sn", "4e", 0, 0.25, 0.9567]], "relaxed_in": "r²SCAN", "starting_structure": "a calculated one from the Alexandria database"}, "values": {"sites": {"Sn": {"isomer_shift_mm_per_s": 1.95, "quadrupole_splitting_mm_per_s": 1.25, "Vzz_1e21_V_per_m2": -14.4, "asymmetry": 0.5, "Vzz_axis": "along b", "contact_hyperfine_field_T": null}}}, "ground_state": {"method": "r²SCAN", "program": "dft", "energy_above_hull_meV_per_atom": 63, "magnetic_order": "antiferromagnetic"}, "notes_on_the_results": {"notes": ["At Sn the calculation gives a contact hyperfine field of zero.", "By Löwdin's projections, Sn's valence shell holds 1.37 s and 2.88 p electrons, of which the p orbital along the axis of Vzz holds 1.08 electrons, and the two across it 0.90 each on average. These counts move charge from anions to cations, so they compare only between sites with like neighbours, and to about 0.03 electron. In our tests an imbalance of under 0.2 electron followed the gradient poorly. In a few test crystals an s electron was worth about +3.6 mm/s of shift, and a p electron −0.4.", "The remaining notes are on the crystal's structure and ground state.", "Another structure of this formula, one from Alexandria in space group Amm2, lies 54 meV per atom below the crystal.", "Only some starts reach its moments, and DFT often gives such a metal moments that the real one lacks, so this one's may not be real."]}, "run_times": {"this_property": ["r²SCAN single point with electric field gradients, 2 runs (8 atoms, spin-polarised): 96 s (10×10×10 k-mesh) and 2.8 min (12×12×12 k-mesh) on 16 vCPUs (AMD EPYC).", "r²SCAN single point (8 atoms, 7×7×7 k-mesh, spin-polarised): 82 s on 16 vCPUs (Intel Xeon).", "Together these used 92 vCPU-minutes."]}}